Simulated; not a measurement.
{"formula": "Eu4CmO(BO3)3", "space_group": "Cm", "property": "effective masses", "method": {"name": "r²SCAN without spin–orbit coupling or phonons, as the bare bands' conductivity masses, averaged over each edge's carriers at 300 K", "program": "The DFT code and BoltzTraP2 26.3.1"}, "notes": ["A carrier's mass is the harmonic mean over directions.", "The distance to the next band is the least at one k-point, among the states within 0.1 eV of the edge.", "A density-of-states mass is that of one band with both spins which would hold as many carriers.", "The moments are held in their order, which a real crystal may have lost at 300 K. Another order, even of nearly the same energy, can halve or double a heavy mass.", "Values are capped at 50 mₑ. A heavier mass is only rough, and the interpolation's noise can make it far too light.", "In reality an actinide's 5f bands are much changed by spin–orbit coupling and by correlation, which are left out, so the figures for any edge that is made of them are only a rough guide.", "r²SCAN puts europium's filled 4f states too high, so the holes here may be theirs where a real crystal's aren't.", "Coordinates of k are in the reciprocal axes of the conventional cell.", "The remaining notes are on the crystal's structure and ground state.", "Nearly all the compounds of Cm from which the hull is built are copies of like elements' compounds, so a missing competing phase is likelier than usual.", "r²SCAN can make the volume of a compound of divalent Eu 5% too small.", "r²SCAN puts europium's filled 4f states too high, so the real gap may be much wider than r²SCAN's.", "With spin–orbit coupling a gap in r²SCAN is usually too narrow, so it needn't be nearer the real one than the gap without.", "r²SCAN can choose the wrong magnetic order, or give one to a crystal that really has none."], "caution": "Some of these results are doubtful; see the notes after them.", "structure": {"cell": {"a": 8.401, "b": 16.496, "c": 3.747, "beta": 101.73}, "sites": [["Eu", "4b", 0, 0.1105, 0], ["Eu", "4b", 0.1142, 0.3175, 0.3204], ["Cm", "2a", 0.3624, 0, 0.6739], ["B", "2a", 0.7316, 0, 0.3712], ["B", "4b", 0.3064, 0.1928, 0.7533], ["O", "2a", 0.198, 0, 0.1001], ["O", "2a", 0.5633, 0, 0.2851], ["O", "4b", 0.1531, 0.1727, 0.5648], ["O", "4b", 0.3158, 0.4275, 0.4151], ["O", "4b", 0.3311, 0.2638, 0.9489], ["O", "4b", 0.4369, 0.1413, 0.7419]], "relaxed_in": "r²SCAN", "starting_structure": "a guess, made by putting other elements into another crystal's structure, with its cell estimated from like compounds, by learned potentials and a fit to DFT's volumes"}, "values": {"electron_mass_mₑ": 0.88, "electron_masses_by_direction_mₑ": {"at 5° from c": 0.61, "along b": 1.1, "at 5° from the normal to the bc plane": 1.2}, "electron_density_of_states_mass_mₑ": 0.6, "effective_density_of_conduction_states_at_300_K_per_cm3": 1.2e+19, "conduction_bottom_at": "Γ", "distance_to_the_next_conduction_band_of_its_spin_eV": 0.48, "distance_to_the_conduction_bottom_of_the_other_spin_eV": 0.18, "hole_mass_mₑ": "over 50", "hole_masses_by_direction_mₑ": {"along c": 40, "along b": "over 50", "normal to the bc plane": "over 50"}, "hole_density_of_states_mass_mₑ": 20, "effective_density_of_valence_states_at_300_K_per_cm3": 2.2e+21, "valence_top_at": "near k = (0.32, 0, 0.01)", "distance_to_the_next_valence_band_of_its_spin_eV": 0.01, "distance_to_the_valence_top_of_the_other_spin_eV": "over 3"}, "ground_state": {"method": "r²SCAN", "program": "dft", "energy_above_hull_meV_per_atom": 22, "magnetic_order": "ferrimagnetic"}, "notes_on_the_results": {"notes": ["Spin–orbit coupling, which is left out, takes much of r²SCAN's gap, so the real masses may be far from these, and even several times lighter.", "The valence band comes within 0.02 eV of its top at Γ too.", "Holes, whose edge lies at a point near k = (0.32, 0, 0.01): 40.2 mₑ along c, 350 along b and 790 normal to the bc plane, with a harmonic mean of 100. Their band comes within 0.02 eV of that edge at Γ, where the gap counts as direct. Their density-of-states mass, that of one band with both spins which would hold as many carriers as all their valleys do, is 19.6 mₑ. At the edge's own wavevector, the next band of its spin lies 0.04 eV lower. Among the states within 0.1 eV of the edge, that vertical distance falls to about 0.01 eV. The other spin's edge lies about 3.35 eV lower.", "The gap of these bands, 0.11 eV, is well under HSE06's, 1.76, so their edges may be other states than the real ones, or have other shapes.", "The remaining notes are on the crystal's structure and ground state.", "Going by its formulas, the lowest mixture of competing phases holds more trivalent Eu than the crystal does. r²SCAN binds that ion too weakly, and so puts the crystal too low against that mixture."], "on_the_method": {"known_error": "We have no test on magnets or on bands as narrow as its holes', whose masses depend strongly on the functional, and whose real carriers often hop as small polarons."}}, "run_times": {"this_property": ["r²SCAN single point with band energies, 6 runs (18 atoms, 160 k-points, spin-polarised): from 4.6 min (bands at 78 k-points) to 9.7 min (bands at 136 k-points) on 16 vCPUs (Intel Xeon), summing to 40 min.", "BoltzTraP2, band interpolation and Boltzmann transport (18 atoms, 30 bands, 415 irreducible k-points): 17 s on 4 vCPUs (AMD EPYC).", "Together these used 11 vCPU-hours."]}}